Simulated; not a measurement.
{"reaction": "ZnEt2(NH2Me) → ZnEt2 + MeNH2", "what": "Loss of NH2Me from diethyl(methylamine)zinc as a neutral molecule, in the gas", "ligands": {"Et": "ethyl", "NH2Me": "methylamine"}, "about": "Each species is calculated as one uncharged molecule in vacuum, in its lowest form found, whatever its form in a real solid, liquid or vapour. Molecules are chosen to fill series, and some have never been made.", "series": ["Loss of L from ZnEt2L as a neutral molecule, in the gas", "Loss of NH2Me from Zn(NH2Me)Z2 as a neutral molecule, in the gas"], "method": {"program": "The DFT code, in Gaussian basis sets, with all electrons and scalar relativity (X2C).", "structures": "Shapes, conformers and spins were searched with the learned potential OrbMol-v2. The lowest few of each spin were then relaxed in PBE0-D3(BJ), which also gave the harmonic vibrations. That used x2c-TZVPPall on C and H, and the energies' basis on other atoms.", "energies": "Single points on those structures, each with a search for lower electronic states, in x2c-TZVPPall (quadruple zeta from K on) with added diffuse functions, and with no counterpoise correction. Open shells are unrestricted, and so is a singlet where that lowers it. Each species has the spin that is lowest in ωB97M-V, which is the main method. ωB97M(2) is a double hybrid.", "CCSD(T)": "On restricted Hartree–Fock orbitals, in x2c-TZVPPall, plus MP2's change on going to x2c-QZVPPall with added diffuse functions. Hf to Hg instead have cc-pwCVTZ-PP and cc-pwCVQZ-PP, with core potentials. The valence is correlated, with any shells just under it, and the rest is frozen. It isn't extrapolated to a complete basis.", "thermal_terms": "An ideal gas at 1 bar, of rigid rotors with PBE0-D3(BJ)'s unscaled harmonic vibrations. The entropy of modes under about 100 cm⁻¹ is damped by Grimme's formula. Only one conformer counts, so entropies and free energies of floppy molecules are rough. All the methods share these terms, and the spin–orbit shift.", "charges_and_bond_orders": "Intrinsic charges and spin populations come from the DFT code's own form of intrinsic atomic orbitals, and bond orders are Wiberg–Mayer indices in similar orbitals.", "spin_orbit_coupling": "Only degenerate radicals' first-order lowering is counted, from their PBE0 orbitals, or for a free atom from the DFT code's built-in PBE atom."}, "check_against_measurements": "This reaction counts as unchecked, as the check had too few cases like it. On 25 measured binding enthalpies of neutral ligands (mostly CO on transition metals, and amines and ethers on group 13), ωB97M-V is off by a mean of 13 kJ/mol (12%), and misses the marks that were set beforehand.", "check_of_the_search": "Of 139 random reactions that were searched again, with 2.5 times the effort and other random starts, 0 of 263 species and 2 of 32 saddles came out over 4 kJ/mol lower. The largest fall in a barrier was 41 kJ/mol (13%). The reaction enthalpies moved by a mean of 0.1 kJ/mol (0.04%). That leaves out 1 whose repeat hadn't ended.", "products_less_reactants": {"enthalpy_at_298_K_kJ_per_mol": {"ωB97M-V": 41.5, "PBE0-D3(BJ)": 39.9, "r²SCAN-D4": 42.5, "ωB97M(2)": 41.5, "CCSD(T)": 44.8}, "agreement": "The 5 values agree on its sign. They span 5 kJ/mol, or 12% of ωB97M-V's.", "its_parts_kJ_per_mol": {"ωB97M-V electronic energy": 47.1, "spin–orbit shift": 0.0, "PBE0-D3(BJ) zero-point energy": -5.7, "heating to 298 K": 0.1}, "PBE0-D3(BJ)_entropy_at_298_K_J_per_mol_K": 162, "ωB97M-V_Gibbs_energy_at_1_bar_kJ_per_mol": {"298 K": -7, "500 K": -41, "700 K": -74}, "D3(BJ)_dispersion's_part_of_PBE0's_value_kJ_per_mol": 14.6}, "the_broken_bond_in_PBE0-D3(BJ)": {"ligand": "NH2Me", "distances_Å": {"Zn–N": 2.311}, "bond_order": 0.1, "relaxed_force_constant_N_per_m": 32, "ligand's_intrinsic_charge_e": 0.03, "ligand's_Bader_charge_e": 0.07, "electronic_energy_to_part_the_unrelaxed_fragments_kJ_per_mol": 60, "their_relaxation_afterwards_kJ_per_mol": {"the rest": -14, "the ligand": 0}}, "ceilings_on_the_rate": {"method": "A rough ceiling, as no path was searched: the equilibrium constant, times the rate at which the two products would rejoin if every collision of hard spheres 5 Å across did so, and at most kT/h. A barrier to rejoining, a change of spin or the need to line up makes the real rate lower, perhaps by powers of ten. It's the forward rate alone, in the high-pressure limit, so a small molecule at a reactor's pressure can be far slower, and a surface far faster. The rates aren't checked against measurements, and an error of 10 kJ/mol changes one 8-fold at 300 °C. The methods share their entropies, whose error can be tenfold too, and isn't in the spread.", "200 °C": "In every method it's at the cap that kT/h sets, 10^13.0 per s, so the energies don't limit it.", "300 °C": "In every method it's at the cap that kT/h sets, 10^13.1 per s, so the energies don't limit it.", "400 °C": "In every method it's at the cap that kT/h sets, 10^13.1 per s, so the energies don't limit it."}, "species": [{"species": "ZnEt2(NH2Me)", "name": "diethyl(methylamine)zinc", "formula": "C5H15NZn", "spin": "singlet", "starts_relaxed": {"by the learned potential": 48, "by DFT, until clearly higher": 3}, "in_PBE0-D3(BJ)": {"bonds_to_the_centre": [{"ligand": "Et", "count": 2, "distances_Å": {"Zn–C": 1.97}, "bond_order": 0.52, "relaxed_force_constant_N_per_m": 194, "ligand's_intrinsic_charge_e": -0.62}, {"ligand": "NH2Me", "count": 1, "distances_Å": {"Zn–N": 2.311}, "bond_order": 0.1, "relaxed_force_constant_N_per_m": 32, "ligand's_intrinsic_charge_e": 0.03}], "angles_degrees": {"C–Zn–C": [158], "C–Zn–N": [101]}, "centre's_charge_e": {"intrinsic": 1.21, "Bader": 0.85}, "dipole_moment_D": 3.3, "highest_filled_level_eV": -5.93, "orbital_gap_eV": 5.46, "zero_point_energy_kJ_per_mol": 512.2, "entropy_at_298_K_J_per_mol_K": 455, "strongest_harmonic_infrared_bands_[cm⁻¹,km/mol]": [[480, 76], [923, 98], [3008, 152], [3061, 139], [3078, 129]], "atoms_Å": "Zn 0.000 0.000 0.000; C -0.426 -2.508 1.567; C -0.551 -0.988 1.613; H -0.772 -2.993 2.486; H -1.010 -2.942 0.749; H 0.611 -2.830 1.424; H -1.589 -0.715 1.834; H 0.025 -0.601 2.463; C 0.696 1.236 -2.629; C 0.207 1.537 -1.215; H 0.762 2.132 -3.257; H 0.032 0.540 -3.152; H 1.695 0.788 -2.631; H -0.757 2.055 -1.267; H 0.884 2.258 -0.741; C 2.560 -1.589 -0.730; N 1.162 -1.635 -1.149; H 2.616 -1.746 0.348; H 3.193 -2.333 -1.221; H 2.964 -0.599 -0.942; H 0.758 -2.540 -0.948; H 1.081 -1.472 -2.144"}}, {"species": "ZnEt2", "name": "diethylzinc (DEZ)", "formula": "C4H10Zn", "spin": "singlet", "starts_relaxed": {"by the learned potential": 32, "by DFT, until clearly higher": 2}, "in_PBE0-D3(BJ)": {"bonds_to_the_centre": [{"ligand": "Et", "count": 2, "distances_Å": {"Zn–C": 1.941}, "bond_order": 0.54, "relaxed_force_constant_N_per_m": 216, "ligand's_intrinsic_charge_e": -0.57}], "angles_degrees": {"C–Zn–C": [179]}, "centre's_charge_e": {"intrinsic": 1.14, "Bader": 0.8}, "dipole_moment_D": 0.19, "highest_filled_level_eV": -6.54, "orbital_gap_eV": 6.18, "zero_point_energy_kJ_per_mol": 337.9, "entropy_at_298_K_J_per_mol_K": 377, "strongest_harmonic_infrared_bands_[cm⁻¹,km/mol]": [[576, 42], [637, 30], [3025, 164], [3084, 71], [3103, 85]], "atoms_Å": "Zn 0.000 0.000 0.000; C -0.057 -0.096 -2.931; C 0.087 0.854 -1.741; H -0.003 0.433 -3.888; H 0.727 -0.857 -2.943; H -1.013 -0.626 -2.916; H -0.689 1.626 -1.784; H 1.038 1.394 -1.808; C -1.222 -1.904 1.866; C -0.102 -0.873 1.731; H -1.123 -2.713 1.138; H -1.236 -2.369 2.857; H -2.208 -1.458 1.711; H -0.213 -0.099 2.498; H 0.866 -1.345 1.932"}}, {"species": "MeNH2", "name": "methylamine", "formula": "CH5N", "smiles": "CN", "spin": "singlet"}], "run_times": ["search over shapes, conformers and spins, with the learned potential OrbMol-v2, 3 runs (7 to 22 atoms): 12 to 341 s each on 4 vCPUs (AMD EPYC, Intel Xeon).", "PBE0-D3(BJ) relaxations and vibrations, in the DFT code (22 atoms): 355 s on 8 vCPUs (AMD EPYC).", "single points in four functionals, with PBE0's charges and bond orders, in the DFT code (22 atoms): 111 s on 8 vCPUs (AMD EPYC).", "PBE0-D3(BJ) relaxations and vibrations, in the DFT code, 2 runs (7 to 15 atoms): 18 to 100 s each on 4 vCPUs (AMD EPYC).", "single points in four functionals, with PBE0's charges and bond orders, in the DFT code, 2 runs (7 to 15 atoms): 11 to 84 s each on 4 vCPUs (AMD EPYC).", "CCSD(T) in a triple-zeta basis, and MP2 in a quadruple-zeta one, in the DFT code (22 atoms): 362 s on 32 vCPUs (AMD EPYC).", "CCSD(T) in a triple-zeta basis, and MP2 in a quadruple-zeta one, in the DFT code (15 atoms): 62 s on 16 vCPUs (AMD EPYC).", "CCSD(T) in a triple-zeta basis, and MP2 in a quadruple-zeta one, in the DFT code (7 atoms): 5 s on 4 vCPUs (AMD EPYC).", "PBE0-D3(BJ) single points of the two unrelaxed fragments, in the DFT code (15 atoms): 11 s on 4 vCPUs (AMD EPYC)."]}